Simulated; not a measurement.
{"formula": "OsSi", "space_group": "P2_13", "property": "relaxed structure and ground state", "method": {"name": "rev-vdW-DF2", "program": "VASP 6.6.1", "in_general": "The crystal is relaxed with density functional theory in VASP, a plane-wave PAW code, using rev-vdW-DF2, a nonlocal van der Waals functional, with spin. DFT starts from a learned potential's guess (PET-MAD or PET-OMat) where that lies near the starting structure, and from the starting structure too where the guess goes far. A few collinear magnetic orders are tried wherever a moment survives, and the relaxation keeps the starting symmetry unless such an order lowers it. All this is at 0 K, for perfectly ordered crystals, without zero-point energy, spin–orbit coupling or a Hubbard U. VASP gives the energies, forces and stresses, and our own optimiser moves the atoms and the cell, with the stress corrected for the finite cutoff."}, "structure": {"cell": {"a": 4.78}, "sites": [["Os", "4a", 0.1269, 0.1269, 0.1269], ["Si", "4a", 0.4145, 0.4145, 0.4145]], "relaxed_in": "rev-vdW-DF2", "starting_structure": "a measured one from the Crystallography Open Database", "before_relaxation": {"space_group": "P2_13", "cell": {"a": 4.729}, "sites": [["Os", "4a", 0.11, 0.11, 0.11], ["Si", "4a", 0.41, 0.41, 0.41]]}}, "values": {"volume_Å3_per_atom": 13.65, "density_g_per_cm3": 13.28, "formation_energy_eV_per_atom": -0.32, "band_gap_eV": 0.49, "least_direct_gap_eV": 0.54, "magnetic_order": "none"}, "measured": ["Measured at an unlisted temperature: a = 4.729 Å (Korst et al., Journal of Physical Chemistry 61, 1541, 1957; COD 1527671). The relaxed volume is 3.3% larger. In the measured cell, the relaxed fractional coordinates put every atom within 0.14 Å of its measured place."], "notes_on_the_results": {"notes": ["Relaxed OsSi: space group P2_13, 8 atoms in the primitive cell, 13.65 Å³ per atom, 13.28 g/cm³", "Neighbours: Os has 7 Si (1 at 2.38, 3 at 2.42 and 3 at 2.79 Å) and 6 Os at 2.93 Å. Si has 7 Os (1 at 2.38, 3 at 2.42 and 3 at 2.79 Å). The shortest Si–Si distance is 2.98 Å.", "Formation energy: −0.320 eV per atom, from hcp Os (space group P6_3/mmc) and Si (space group Fd-3m).", "Magnetism: no moments survive from a start with parallel spins.", "Band gap (rev-vdW-DF2): 0.49 eV, indirect, from a point near k = (0.28, 0, 0) to a point near k = (0.39, 0.09, 0). At their nearest, the two edges' k-points lie 0.18 Å⁻¹ apart. The least direct gap is 0.54 eV, at a point near k = (0.33, 0, 0). Here k is in the reciprocal axes of the conventional cell."]}, "run_times": {"this_calculation": ["VASP, rev-vdW-DF2 single point, 3 runs (8 atoms): from 23 s (54 k-points, spin-polarised, light settings) to 39 s (250 k-points) on 16 vCPUs (AMD EPYC), summing to 95 s.", "The learned potential PET-OMat, finite-difference Hessian to precondition DFT's relaxation (8 atoms): 12 s on 4 vCPUs (AMD EPYC).", "VASP, rev-vdW-DF2 relaxation (8 atoms, 5×5×5 k-mesh, 3 steps): 51 s on 16 vCPUs (AMD EPYC).", "VASP, rev-vdW-DF2 single point with band energies (8 atoms, 250 k-points, bands at 115 k-points): 52 s on 16 vCPUs (AMD EPYC).", "Together these used 54 vCPU-minutes."]}}